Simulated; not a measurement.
{"formula": "Ti2Ni21B6", "space_group": "Fm-3m", "property": "magnetic ground state among collinear orders", "method": {"name": "r²SCAN", "program": "dft", "known_error": "On metals of V to Ni other than oxides and halides in our tests, it told rightly whether a magnet has a net moment or is an antiferromagnet in 82 of 96, made strong magnets' net moments 14% too large on average, and gave moments to 13 of 22 that have no magnetic order. Its competing phases and elements may have used one too. Put on one zero, their energies agreed within 0.13 meV per atom in nine of ten, but about one magnetic run in fifty ended in another state."}, "notes": ["The moments are spins alone, and a site's is that within a sphere whose radius is about 0.4 of its atom's shortest bond.", "A label such as Ni1 counts that element's sites, in the structure's order.", "Moments that are too large can reverse the polarisation's sign, as they do in iron.", "In our tests r²SCAN made most magnetic metals' net moments too large, a few by over half. A weak moment can be several times too large, and even a large one may not be real."], "caution": "Some of these results are doubtful; see the notes after them.", "structure": {"cell": {"a": 10.386}, "sites": [["Ti", "8c", 0.25, 0.25, 0.25], ["Ni", "4a", 0, 0, 0], ["Ni", "32f", 0.3829, 0.3829, 0.3829], ["Ni", "48h", 0, 0.1698, 0.1698], ["B", "24e", 0.2696, 0, 0]], "relaxed_in": "r²SCAN", "starting_structure": "a calculated one from the Materials Project"}, "values": {"magnetic_order": "ferromagnetic", "kind_of_order_is_decided_in_this_method": false, "net_moment_μB_per_formula_unit": 0.64, "magnetisation_T": 0.027, "site_moments_μB": {"Ni1": 0.21, "Ni3": 0.04}, "spin_polarisation_at_fermi_level_percent": -8, "list_of_orders": [{"order": "parallel spins", "energy_meV_per_magnetic_atom": 0}, {"order": "no moments", "energy_meV_per_magnetic_atom": 0.8}]}, "ground_state": {"method": "r²SCAN", "program": "dft", "energy_above_hull_meV_per_atom": 0}, "notes_on_the_results": {"notes": ["By their coarse meshes of k-points, the list's energies can be several meV off.", "The polarisation is averaged over about 0.1 eV, and is negative since it favours the minority spin.", "The magnetic order is undecided, since the lowest states are too close to rank with confidence. One of them has no moments, and the values are for another. DFT often gives a metal weak moments that the real one lacks, so this one's may not be real.", "This is the lowest state found from four collinear starts. The list's distances and energies, per magnetic atom, are from rougher runs with fewer k-points, on the structure relaxed from parallel spins. With the full k-points, and relaxed only where that promised a gain, the best other state lies 1.9 meV per magnetic atom higher. The atoms that count as magnetic here are 5% of the Ni."]}}